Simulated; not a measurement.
{"formula": "Nb6RhGa", "space_group": "Pm-3", "property": "relaxed structure and formation energy", "method": {"name": "r²SCAN", "program": "dft", "known_error": "On alloys and other crystals with few anions or none in our tests, it missed measured formation enthalpies by 0.05 eV per atom and volumes by 1.5% on average. Its competing phases and elements may have used any of our builds. Put on one zero, their energies agreed within 0.13 meV per atom in nine of ten, but about one magnetic run in fifty ended in another state."}, "notes": ["A learned potential took the relaxation's first steps, and DFT finished it. No distortion of lower symmetry was looked for, except any that an order of spins or orbitals brings, so the crystal may be unstable against one.", "The hull is built from a list of measured and predicted phases of these elements, in the same method. Most of those were relaxed by a learned potential and then loosely by DFT, which in a few left the potential's cell as it was.", "In our tests the cohesive energies of 22 transition metals missed by 0.4 eV per atom on average, and a compound carries its elements' errors in proportion.", "The states at the Fermi level are averaged over about 0.1 eV.", "The formation energy is relative to bcc Nb, fcc Rh and α-Ga.", "Our list of phases has no other structure of this formula, so none was compared."], "values": {"formation_energy_eV_per_atom": -0.287, "energy_above_hull_meV_per_atom": 17, "cohesive_energy_eV_per_atom": 6.15, "band_gap_eV": 0.0, "states_at_fermi_level_per_eV_per_atom": 1.08, "unenhanced_sommerfeld_coefficient_mJ_per_K2_per_mol_of_atoms": 2.54, "density_g_per_cm3": 8.86, "volume_Å3_per_atom": 17.1, "magnetic_order": "none", "dimensions_of_bonding": 3, "is_polar": false, "nearest_neighbours_Å": {"Nb–Nb": 2.53, "Nb–Rh": 2.87, "Nb–Ga": 2.89}, "neighbours": {"Nb": "10 Nb (1 at 2.53, 1 at 2.62 and 8 at 3.16 Å), 2 Rh at 2.87 Å and 2 Ga at 2.89 Å", "Rh": "12 Nb at 2.87 Å [icosahedron]", "Ga": "12 Nb at 2.89 Å [icosahedron]"}, "lowest_mixture_of_other_formulas": [{"formula": "Nb3Rh", "space_group": "Pm-3n", "share_of_atoms": 0.35, "formation_energy_eV_per_atom": -0.315, "structure_is_from": "the Materials Project"}, {"formula": "Nb8Rh", "space_group": "I4/mmm", "share_of_atoms": 0.338, "formation_energy_eV_per_atom": -0.157, "structure_is_from": "OQMD"}, {"formula": "Nb3Ga2", "space_group": "P4/mbm", "share_of_atoms": 0.312, "formation_energy_eV_per_atom": -0.449, "structure_is_from": "the Materials Project"}], "energy_above_that_mixture_meV_per_atom": 17}, "structure": {"cell": {"a": 5.153}, "sites": [["Nb", "6f", 0.2458, 0, 0.5], ["Rh", "1a", 0, 0, 0], ["Ga", "1b", 0.5, 0.5, 0.5]], "relaxed_in": "r²SCAN", "before_relaxation": {"source": "a calculated one from the Alexandria database", "space_group": "Pm-3", "cell": {"a": 5.187}, "sites": [["Nb", "6f", 0.2471, 0, 0.5], ["Rh", "1a", 0, 0, 0], ["Ga", "1b", 0.5, 0.5, 0.5]]}}, "notes_on_the_results": {"notes": ["No lower state came from starting with parallel or opposed spins."]}, "run_times": {"relaxation_and_ground_state": ["The learned potential PET-MAD, first guess at the structure, which DFT may not use (8 atoms): 9 s on 4 vCPUs (AMD EPYC).", "r²SCAN single point, 13 runs (8 atoms): from 7 s (250 k-points, light settings) to 19 s (250 k-points, spin-polarised, light settings) on 4 vCPUs (AMD EPYC), summing to 2.6 min.", "r²SCAN single point, 4 runs (16 atoms, spin-polarised, light settings): from 8 s (5×5×5 k-mesh) to 17 s (128 k-points) on 16 vCPUs (AMD EPYC), summing to 50 s.", "r²SCAN relaxation (8 atoms, 250 k-points, 5 steps): 12 s on 4 vCPUs (AMD EPYC).", "r²SCAN single point with band energies (8 atoms, 432 k-points, bands at 100 k-points): 15 s on 4 vCPUs (AMD EPYC).", "Together these used 26 vCPU-minutes."]}}